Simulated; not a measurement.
{"formula": "AgZnInTe3", "space_group": "Cm", "property": "point defect", "of": {"defect": "In vacancy"}, "method": {"name": "HSE06 supercell at one k-point, with the atoms held where r²SCAN+rVV10 left them after a search in PBEsol, and corrected for its size", "program": "VASP 6.6.1, with our DFT code for the band gap and the permittivities, and pydefect 0.10.1 for the correction", "known_error": "This sort of defect wasn't checked systematically, but donors' levels deeper than 0.1 eV were 0.3 eV from measured ones on average, and anion vacancies' 0.5 eV; it binds localised holes less deeply than our study in r²SCAN, by up to 2 eV in the widest gaps."}, "notes": ["Charges from +3 to −3 were calculated, in a supercell of 48 atoms whose images lie 10.9 Å apart. There, at one mean-value k-point, away from Γ, VASP relaxed 30 defect structures with PBEsol, and then, with r²SCAN+rVV10, the best at each charge that the defect held. A relaxation stops, often at its first step in the second functional, once it is predicted to gain under 4 meV more in the first or 8 meV in the second, and that gain is counted. One that runs out of steps may have up to 50 meV left. The size correction (after Kumagai and Oba) uses a static permittivity of 11.3 to 12.0 by axis.", "At a charge of −1 or above, the vacancy's holes can bond the anions around it in many ways. So further starting structures brought those anions together, or moved one towards the empty site. The most promising new structures, if any, were also relaxed in r²SCAN+rVV10, and count where it finds them clearly lower. A still lower one isn't ruled out.", "The remaining notes are on the crystal's structure and ground state.", "r²SCAN+rVV10 puts Cu's and Ag's filled d levels too high, so such a compound's gap is typically 0.6 to 1.1 eV too narrow, and can close.", "With spin–orbit coupling a gap in r²SCAN+rVV10 is usually too narrow, so it needn't be nearer the real one than the gap without."], "caution": "Some of these results are doubtful; see the notes after them.", "structure": {"cell": {"a": 14.823, "b": 4.45, "c": 6.367, "beta": 115.52}, "sites": [["Ag", "2a", 0, 0, 0], ["Zn", "2a", 0.3389, 0, 0.3382], ["In", "2a", 0.6688, 0, 0.6552], ["Te", "2a", 0.1746, 0, 0.9364], ["Te", "2a", 0.4945, 0, 0.2489], ["Te", "2a", 0.8377, 0, 0.5656]], "relaxed_in": "r²SCAN+rVV10", "starting_structure": "a calculated one, made by putting other elements into a structure from the Materials Project or the Crystallography Open Database and relaxing it with the learned potential PET-OMat"}, "values": {"host_band_gap_eV": 1.02, "stable_charges": null, "transition_levels": [{"charges": "+1/-1", "above_valence_band_eV": null, "below_conduction_band_eV": null}, {"charges": "-1/-2", "above_valence_band_eV": 0.38, "below_conduction_band_eV": 0.64}, {"charges": "-2/-3", "above_valence_band_eV": 0.68, "below_conduction_band_eV": 0.34}]}, "ground_state": {"method": "r²SCAN+rVV10", "program": "our DFT code", "energy_above_hull_meV_per_atom": 14, "magnetic_order": "none"}, "notes_on_the_results": {"notes": ["VASP then ran HSE06 on seven of the defect's structures and on the perfect cell, with the atoms held. Those are the states that were stable in r²SCAN or might become so, and the hybrid hasn't tested any other charge. The valence-band top is the perfect cell's highest level, moved by r²SCAN's step from its k-point to the true top, and the gap of 1.0 eV is HSE06's by our DFT code. These values leave out spin–orbit coupling, which narrows the ground state's gap by 0.12 eV.", "A hybrid can put a charge's structures and spins in another order than r²SCAN+rVV10 does, and tends to favour bonds between anions. So any other one that r²SCAN+rVV10 had relaxed was to be repeated too, if by r²SCAN+rVV10's differences of energy it would come within 0.2 eV of being stable in HSE06, within 0.5 eV at a charge that HSE06 hadn't yet run, or within 0.8 eV where it has more such bonds than r²SCAN+rVV10's choice. That added one run, at a charge of +1. For the charge of +1, a state with one more such bond lies 0.05 eV below the first one that HSE06 ran, and takes its place. r²SCAN+rVV10 had put it 0.10 eV above its own choice.", "The level (−1/−2) lies 0.38 eV above the valence-band top and 0.64 eV below the conduction-band bottom. (−2/−3) lies 0.68 eV above the valence-band top and 0.34 eV below the conduction-band bottom.", "Counting from the valence-band top, the study from r²SCAN+rVV10's energies, in the same gap, has (0/−1) shallow, about 0.029 eV from the valence-band top by a hydrogen-like model; (−1/−2) unsettled at 0.03 eV; (−2/−3) at 0.73 eV. That study's energy at a charge of −2 isn't plain r²SCAN's, whose self-interaction tends to spread a carrier. The trapped hole's energy is taken from its orbital, as calculated in the same structure without that carrier.", "At a charge of −3, its 4 nearest Te (at first 2.76 to 2.83 Å away) move about 0.3 Å inwards. At a charge of −2, with one unpaired electron and 35% of the atoms' spin on one Te, its 4 nearest Te (at first 2.76 to 2.83 Å away) move by 0.3 to 0.5 Å inwards. At a charge of −1, its 4 nearest Te (at first 2.76 to 2.83 Å away) move by 0.2 to 0.8 Å inwards, and two Te have formed a bond of 2.88 Å. At a charge of +1, one Te atom nearby moves 3.4 Å, into the empty site, and then has 3 Te at 2.97 Å.", "With self-interaction taken out, the study in r²SCAN traps a hole 0.73 eV from the valence-band top, at a charge of −2. Methods can differ by half an eV or more on such a carrier, even on one structure.", "At a charge of +1 it has in effect become Te on In's site beside a vacancy of Te. No barrier to that change was calculated, so a plain vacancy may persist, with other levels. Only the nearest neighbours are listed, so longer bonds may be left out.", "The study in r²SCAN has these doubts, which the hybrid hasn't tested. With the Fermi level at the conduction-band bottom, Zn on In's site and a distant vacancy of Zn together cost 1.2 eV less, so there this vacancy may turn into such a pair.", "A charge of 0 came out stable in r²SCAN, and here its energy is only an estimate, so the level that skips it may be false.", "Separate calculations, on this crystal or similar ones, suggest that, at a charge of 0, −1, −2 or −3, the vacancy may have a lower structure than this search found, in which an atom of another element has left its own site for the empty one. So the values that this is estimated to change most aren't given, and others may be off by some tenths of an eV. The other values and notes are for the structures that were found, which may persist behind a barrier that wasn't calculated."]}, "run_times": {"this_property": ["Our DFT code, r²SCAN single point, 2 runs (6 atoms): 9 s (48 k-points) and 20 s (192 k-points) on 4 vCPUs (AMD EPYC).", "Our DFT code, r²SCAN single point with band energies (6 atoms, 135 k-points, bands at 164 k-points): 15 s on 16 vCPUs (AMD EPYC).", "Our DFT code, r²SCAN single point with band energies, 2 runs (6 atoms, 135 k-points): 21 s (bands at 16 k-points) and 30 s (bands at 4 k-points) on 4 vCPUs (AMD EPYC).", "Our DFT code, HSE06 single point with band energies (6 atoms, 72 k-points, bands at 1 k-point): 72 s on 16 vCPUs (AMD EPYC).", "Our DFT code, HSE06 single point (6 atoms, 72 k-points): 63 s on 16 vCPUs (AMD EPYC).", "Our DFT code, r²SCAN DFPT Γ-point phonons, permittivity and Born charges with their ground state (6 atoms, 192 k-points, further k-points of its own for the field's response): 1.7 min on 16 vCPUs (AMD EPYC).", "pydefect, finite-size charge corrections, 51 runs: 2 to 4 s each on 4 vCPUs, summing to 2.0 min.", "Its runs, timed or not, include those on the perfect crystal, and the semilocal search for the defect's structures."]}}